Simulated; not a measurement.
{"formula": "MgGaAlO4", "space_group": "Imma", "property": "effective masses", "method": {"name": "r²SCAN without spin–orbit coupling or phonons, as the bare bands' conductivity masses, averaged over each edge's carriers at 300 K", "program": "The DFT code and BoltzTraP2 26.3.1", "known_error": "In our tests against HSE06 with spin–orbit coupling, r²SCAN's mean masses were 8% off for the electrons of 12 semiconductors and 13% off for the holes of nine, which were mostly too light."}, "notes": ["A carrier's mass is the harmonic mean over directions.", "The distance to the next band is the least at one k-point, among the states within 0.1 eV of the edge.", "Coordinates of k are in the reciprocal axes of the conventional cell.", "The remaining notes are on the crystal's structure and ground state.", "The gap in r²SCAN is typically 20 to 30% too narrow, by our tests."], "caution": "The crystal's structure or ground state is in some doubt; see the notes after the results.", "structure": {"cell": {"a": 5.724, "b": 5.784, "c": 8.156}, "sites": [["Mg", "4c", 0.25, 0.25, 0.25], ["Ga", "4e", 0, 0.25, 0.635], ["Al", "4a", 0, 0, 0], ["O", "8h", 0, 0.0073, 0.2308], ["O", "8i", 0.2289, 0.25, 0.9993]], "relaxed_in": "r²SCAN", "starting_structure": "a calculated one from the Alexandria database"}, "values": {"electron_mass_mₑ": 0.36, "electron_masses_by_direction_mₑ": {"along a": 0.32, "along c": 0.36, "along b": 0.39}, "electron_density_of_states_mass_mₑ": 0.35, "effective_density_of_conduction_states_at_300_K_per_cm3": 5.2e+18, "conduction_bottom_at": "Γ", "distance_to_the_next_conduction_band_eV": 2.14, "hole_mass_mₑ": 1.8, "hole_masses_by_direction_mₑ": {"along a": 0.76, "along c": 3.8, "along b": 13}, "hole_density_of_states_mass_mₑ": 4.4, "effective_density_of_valence_states_at_300_K_per_cm3": 2.3e+20, "valence_top_at": "near k = (0, 0.28, 0)", "distance_to_the_next_valence_band_eV": 0.14}, "ground_state": {"method": "r²SCAN", "program": "dft", "energy_above_hull_meV_per_atom": 18, "magnetic_order": "none"}, "notes_on_the_results": {"notes": ["The remaining notes are on the crystal's structure and ground state.", "The crystal lies 18 meV per atom above another structure of this formula, one from OQMD in space group P4_122."]}, "run_times": {"this_property": ["r²SCAN single point with band energies, 3 runs (14 atoms, 4×4×4 k-mesh): from 6 s (bands at 1 k-point) to 12 s (bands at 83 k-points) on 4 vCPUs (AMD EPYC), summing to 28 s.", "r²SCAN single point with band energies, 4 runs (14 atoms, 4×4×4 k-mesh): from 7 s (bands at 258 k-points) to 9 s (bands at 320 k-points) on 16 vCPUs (AMD EPYC), summing to 33 s.", "BoltzTraP2, band interpolation and Boltzmann transport (14 atoms, 6 bands, 656 irreducible k-points): 36 s on 4 vCPUs (AMD EPYC).", "Together these used 13 vCPU-minutes."]}}